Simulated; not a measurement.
{"series": "Splitting the dimer of M(OMe)2, in the gas", "what_changes": "the central atom, M", "about": "These values are gathered from the members' own records, and the series may have further members that aren't given here. A pair of members is compared in the methods that have both. The methods disagree on it if two put it in opposite orders, each by more than any stated margin, and it's otherwise too close to tell if one is within that margin. Signs are counted likewise. A percentage is null where the mean size is within the margin. Agreement between methods doesn't show that they're right.", "quantities": [{"quantity": "the reaction's enthalpy at 298 K, in kJ/mol", "methods_and_checks": ["Single points, in Gaussian bases, on PBE0-D3(BJ) structures, with shared vibrational and spin–orbit terms. CCSD(T) is in a triple-zeta basis, with MP2's correction to quadruple zeta. A member may never have been made. The check that follows covers only the members that are marked as within it. On 20 measured enthalpies of splitting dimers (halides of Li, Na, K, Al, Ga, In, Sn and Fe, and Al2Me6), ωB97M-V is off by a mean of 5 kJ/mol (3.1%), and passes the marks that were set beforehand."], "members": [{"member": "Be(OMe)2", "note": "The dimer is bridged by 2 OMe.", "ωB97M-V": 232.4, "PBE0-D3(BJ)": 237.1, "r²SCAN-D4": 238.5, "ωB97M(2)": 235.8, "CCSD(T)": 240.6}, {"member": "Mg(OMe)2", "note": "The dimer is bridged by 2 OMe.", "ωB97M-V": 275.2, "PBE0-D3(BJ)": 277.5, "r²SCAN-D4": 279.6, "ωB97M(2)": 279.0, "CCSD(T)": 282.3}, {"member": "Ca(OMe)2", "note": "The dimer is bridged by 2 OMe.", "ωB97M-V": 232.6, "PBE0-D3(BJ)": 231.2, "r²SCAN-D4": 228.7, "ωB97M(2)": 236.2, "CCSD(T)": 244.8}, {"member": "Sr(OMe)2", "note": "The dimer is bridged by 3 OMe.", "ωB97M-V": 231.8, "PBE0-D3(BJ)": 223.8, "r²SCAN-D4": 226.9, "ωB97M(2)": 235.9, "CCSD(T)": 249.7}, {"member": "Ba(OMe)2", "note": "The dimer is bridged by 3 OMe.", "ωB97M-V": 204.5, "PBE0-D3(BJ)": 188.6, "r²SCAN-D4": 194.7, "ωB97M(2)": 205.6, "CCSD(T)": 208.3}, {"member": "Zn(OMe)2", "note": "The dimer is bridged by 2 OMe.", "ωB97M-V": 168.2, "PBE0-D3(BJ)": 162.1, "r²SCAN-D4": 162.2, "ωB97M(2)": 169.4, "CCSD(T)": 185.7}, {"member": "Cd(OMe)2", "note": "The dimer is bridged by 2 OMe.", "ωB97M-V": 156.0, "PBE0-D3(BJ)": 140.5, "r²SCAN-D4": 142.8, "ωB97M(2)": 154.2, "CCSD(T)": 154.5}, {"member": "Ge(OMe)2", "note": "The dimer is bridged by 2 OMe.", "ωB97M-V": 108.9, "PBE0-D3(BJ)": 102.4, "r²SCAN-D4": 103.3, "ωB97M(2)": 104.1, "CCSD(T)": 105.7}, {"member": "Sn(OMe)2", "note": "The dimer is bridged by 2 OMe.", "ωB97M-V": 172.9, "PBE0-D3(BJ)": 159.5, "r²SCAN-D4": 163.2, "ωB97M(2)": 167.8, "CCSD(T)": 171.6}, {"member": "Pb(OMe)2", "note": "The dimer is bridged by 2 OMe.", "ωB97M-V": 178.5, "PBE0-D3(BJ)": 166.4, "r²SCAN-D4": 168.8, "ωB97M(2)": 174.1, "CCSD(T)": 177.7}], "agreement": {"margin": 4.0, "all methods": {"on_each_member's_sign": {"agree": 10, "disagree": 0}, "on_each_pair's_order": {"agree": 40, "disagree": 5}}, "PBE0-D3(BJ) against ωB97M-V": {"on_each_member's_sign": {"agree": 10, "disagree": 0}, "on_each_pair's_order": {"agree": 41, "disagree": 0, "too_close_to_tell": 4}, "mean_difference": -7.19, "mean_absolute_difference_as_percent_of_the_mean_size": 4.4, "mean_absolute_difference_in_changes_between_members_as_percent_of_their_mean_size": 15.2}, "r²SCAN-D4 against ωB97M-V": {"on_each_member's_sign": {"agree": 10, "disagree": 0}, "on_each_pair's_order": {"agree": 41, "disagree": 0, "too_close_to_tell": 4}, "mean_difference": -5.23, "mean_absolute_difference_as_percent_of_the_mean_size": 3.7, "mean_absolute_difference_in_changes_between_members_as_percent_of_their_mean_size": 12.4}, "ωB97M(2) against ωB97M-V": {"on_each_member's_sign": {"agree": 10, "disagree": 0}, "on_each_pair's_order": {"agree": 41, "disagree": 0, "too_close_to_tell": 4}, "mean_difference": 0.11, "mean_absolute_difference_as_percent_of_the_mean_size": 1.7, "mean_absolute_difference_in_changes_between_members_as_percent_of_their_mean_size": 7.8}, "CCSD(T) against ωB97M-V": {"on_each_member's_sign": {"agree": 10, "disagree": 0}, "on_each_pair's_order": {"agree": 40, "disagree": 2, "too_close_to_tell": 3}, "mean_difference": 5.99, "mean_absolute_difference_as_percent_of_the_mean_size": 3.7, "mean_absolute_difference_in_changes_between_members_as_percent_of_their_mean_size": 16.5}}}]}